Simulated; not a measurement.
{"formula": "Rb2As3", "space_group": "Fmmm", "property": "refractive index and optical absorption", "method": {"name": "r²SCAN+rVV10 by independent particles, moved to HSE06's gap, without excitons, local fields, phonons or spin–orbit coupling", "program": "dft", "known_error": "In our tests on 54 crystals with direct gaps over 1.2 eV, it missed the refractive index measured below the gap by 3% on average, while Abbe numbers were about a quarter too high, and absorption near the edge was often only half the measured."}, "notes": ["Local fields, which are strong in a molecule or a molecular ion, would lower the index most along its bonds, and can halve the birefringence.", "Coordinates of k are in the reciprocal axes of the conventional cell."], "caution": "The crystal's structure or ground state is in some doubt; see the notes after the results.", "structure": {"cell": {"a": 9.049, "b": 10.098, "c": 15.087}, "sites": [["Rb", "8f", 0.25, 0.25, 0.25], ["Rb", "8h", 0, 0.2364, 0], ["As", "8i", 0, 0, 0.341], ["As", "16n", 0.2282, 0, 0.4209]], "relaxed_in": "r²SCAN+rVV10", "starting_structure": "a calculated one from the Materials Project"}, "values": {"refractive_index_at_long_wavelengths": 2.7, "electronic_permittivity": 7.45, "refractive_index_at_589_nm": 1.62, "refractive_index_at_589_nm_by_polarisation": {"along a": 1.88, "along b": 1.88, "along c": 1.08}, "birefringence_at_long_wavelengths": 0.946, "birefringence_at_589_nm": 0.803, "abbe_number": null, "onset_of_direct_absorption_at_1_per_μm_eV": 1.16, "onset_above_band_gap_eV": 0.22, "onset_of_direct_absorption_at_10_per_μm_eV": 1.61, "direct_absorption_at_589_nm_per_μm": 38, "efficiency_of_an_ideal_solar_cell_0.5_μm_thick_by_direct_absorption_percent": 24.9}, "ground_state": {"method": "r²SCAN+rVV10", "program": "dft", "energy_above_hull_meV_per_atom": 0, "magnetic_order": "none"}, "notes_on_the_results": {"notes": ["Every transition is moved up by 0.31 eV, which makes the least direct gap 0.95 eV, as in HSE06. That is also its band gap, to within 0.02 eV.", "The transition across r²SCAN+rVV10's least direct gap, at the zone-boundary point k = (0, 1, 0), is weak: its Kane energy 2|p|²/m is 0.07 eV, as a mean over polarisations (0.00 along a, 0.21 along b and 0.00 along c). The first transition at that point whose mean Kane energy is 1 eV or more lies 2.19 eV higher.", "Some polarisation reaches 1 per μm at 1.14 eV, and at 1.55 eV all of them do, a spread of 0.41 eV. By axis, it is first reached at 1.14 eV along a, 1.42 eV along b and 1.55 eV along c.", "Up to 8 eV, the mean ε₂, smoothed, has peaks of 11 at 1.9 eV, 7.7 at 3.6 eV and 9.3 at 5.6 eV.", "Light of 589 nm lies above the direct gap, so the index there is the real part of a complex one, which we haven't tested and which can change fast with the wavelength. The mean index doesn't rise from 656 nm to 486, where it is 2.92 and 1.98, so it has no Abbe number.", "The mean indices, the absorption, its onsets and the efficiency are from n and k averaged over the three principal polarisations, whose permittivities are the eigenvalues of the complex tensor. The electronic permittivity is the mean of those eigenvalues in the static limit, and so needn't be the mean index squared. At 589 nm the three polarisations have indices of 1.08, 1.88 and 1.88, and coefficients 4πk/λ of 79, 34 and 2.7 per μm. Where the polarisations differ much, a real film or powder can be far from their mean, depending on its grains' size and orientation. For the first polarisation, ε₁ is negative, and a flat face would reflect 76% of the light, so the coefficient says how fast light dies away inside the crystal, and not how much of a beam is absorbed. Strong transitions at lower photon energies push at least one polarisation's ε₁ near or below zero there. Local fields and those transitions' lifetimes would move and weaken that resonance, so the values at this wavelength are only rough.", "Sunlight (AM1.5G) offers 51.4 mA/cm² above the band gap of 0.94 eV, of which a film 500 nm thick on a mirror, with no reflection at its front, absorbs 41.7. With only the radiative loss of a perfect absorber with that gap, a film's efficiency would be 24.9%.", "The onsets share the error of HSE06's gap. In our tests on 27 semiconductors to which it gave under 1 eV, HSE06 missed the measured gap by 0.2 eV on average.", "The remaining notes are on the crystal's structure and ground state.", "At its size, the gap in r²SCAN+rVV10 is typically 20 to 40% too narrow, by our tests, and can be under half the real one."]}, "run_times": {"this_property": ["HSE06 single point with band energies (10 atoms, 45 k-points, bands at 6 k-points): 26 s on 16 vCPUs (AMD EPYC).", "r²SCAN+rVV10 single point with independent-particle optics, 2 runs (10 atoms, 96 k-points): 41 s (1 k-point for the optics, 18 empty bands) and 8.6 min (60 empty bands) on 4 vCPUs (AMD EPYC).", "Together these used 44 vCPU-minutes."]}}